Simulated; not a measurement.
{"formula": "Li2MgW2O8", "space_group": "P-1", "property": "band gap", "method": {"name": "HSE06, without phonons or spin–orbit coupling, but for the values that name the coupling", "program": "dft"}, "notes": ["HSE06's band edges were sought on its k-mesh, at points where the ground state's bands lie at or near their edges, and where its own levels pointed to a narrower gap. So a place that symmetry doesn't fix is usually taken from those bands, and is only rough.", "The change that spin–orbit coupling makes to the gap is from HSE06 made self-consistent with it.", "Coordinates of k are in the reciprocal axes of the conventional cell."], "values": {"band_gap_eV": 5.16, "gap_type": "indirect", "valence_top_at": "zone-boundary point k = (0, 0.5, 0)", "conduction_bottom_at": "near k = (0.17, −0.51, 0.54)", "least_direct_gap_eV": 5.29, "least_direct_gap_at": "near k = (−0.17, 0.43, 0.3)", "band_gap_with_spin_orbit_eV": 5.14, "least_direct_gap_with_spin_orbit_eV": 5.26}, "structure": {"cell": {"a": 4.92, "b": 5.618, "c": 5.861, "alpha": 108.92, "beta": 91.62, "gamma": 115.59}, "sites": [["Li", "2i", 0.4712, 0.9309, 0.2563], ["Mg", "1a", 0, 0, 0], ["W", "2i", 0.2351, 0.465, 0.6667], ["O", "2i", 0.013, 0.7512, 0.1899], ["O", "2i", 0.0502, 0.7214, 0.6675], ["O", "2i", 0.4536, 0.2751, 0.5432], ["O", "2i", 0.4689, 0.2414, 0.0792]], "relaxed_in": "r²SCAN", "starting_structure": "a calculated one from the Open Quantum Materials Database"}, "ground_state": {"method": "r²SCAN", "program": "dft", "energy_above_hull_meV_per_atom": 0, "band_gap_eV": 4.08, "band_gap_with_spin_orbit_eV": 4.05, "magnetic_order": "none"}, "notes_on_the_results": {"on_the_method": {"known_error": "In our tests on 35 oxides of early transition metals to which it gave over 4 eV, HSE06's gap was always wider than the measured one, mostly an edge of absorption, by 1.0 eV on average."}}, "run_times": {"this_property": ["HSE06 single point with band energies, 2 runs (13 atoms): 15 s (36 k-points, bands at 3 k-points) and 16 s (48 k-points, bands at 7 k-points) on 16 vCPUs (Intel Xeon).", "HSE06+SOC single point with band energies (13 atoms, 36 k-points, bands at 3 k-points): 1.8 min on 16 vCPUs (Intel Xeon).", "Together these used 37 vCPU-minutes."]}}